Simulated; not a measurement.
{"formula": "CuFeSe2", "space_group": "P-42m", "property": "relaxed structure and ground state", "method": {"name": "r²SCAN", "program": "ABINIT 10.8.3", "in_general": "The crystal is relaxed with density functional theory in ABINIT, a plane-wave PAW code, using r²SCAN, a meta-GGA functional, with spin. DFT starts from a learned potential's guess (PET-MAD or PET-OMat) where that lies near the starting structure, and from the starting structure too where the guess goes far. A few collinear magnetic orders are tried wherever a moment survives, and the relaxation keeps the starting symmetry unless such an order lowers it. All this is at 0 K, for perfectly ordered crystals, without zero-point energy, spin–orbit coupling, a Hubbard U or long-range dispersion forces. ABINIT's PAW files are the JTH set, which was made with PBE.", "caveats": ["X-rays barely tell Cu from Fe. Here Fe is on two sites in equal numbers, as Mössbauer spectra show. The structure was published in P-42c, but lies within 0.1 Å of one in P-42m with half the cell."]}, "values": {"volume_Å3_per_atom": 21.47, "density_g_per_cm3": 5.36, "formation_energy_eV_per_atom": -0.388, "band_gap_eV": 0.7, "least_direct_gap_eV": 0.82, "magnetic_order": "antiferromagnetic", "net_spin_moment_μB_per_formula_unit": 0.0, "largest_atomic_spin_moment_μB": 3.29}, "structure": {"cell": {"a": 5.533, "c": 5.611}, "sites": [["Cu", "2e", 0.5, 0, 0], ["Fe", "1a", 0, 0, 0], ["Fe", "1c", 0, 0, 0.5], ["Se", "4n", 0.2474, 0.2474, 0.2542]], "relaxed_in": "r²SCAN", "starting_structure": "a guess, made by exchanging Cu and Fe in an entry of the Crystallography Open Database", "before_relaxation": {"space_group": "P-42c", "cell": {"a": 5.53, "c": 11.049}, "sites": [["Fe", "2a", 0, 0, 0.25], ["Fe", "2e", 0, 0, 0], ["Cu", "4m", 0, 0.5, 0.0001], ["Se", "8n", 0.2487, 0.2597, 0.1254]]}}, "notes_on_the_results": {"notes": ["Relaxed CuFeSe₂: space group P-42m, 8 atoms in the primitive cell, 21.47 Å³ per atom, 5.36 g/cm³", "The crystal began in space group P-42c with 16 atoms in the primitive cell, and ended within 0.03 Å of this higher symmetry.", "Neighbours: Cu has 4 Se at 2.42 Å and 2 Fe at 2.77 Å [CuSe₄ tetrahedron]. Fe1 has 4 Se at 2.40 Å, 4 Cu at 2.77 Å and 2 Fe at 2.81 Å [FeSe₄ tetrahedron]. Fe2 has 4 Se at 2.38 Å and 2 Fe at 2.81 Å [FeSe₄ tetrahedron]. Se has 2 Fe at 2.38 and 2.40 Å and 2 Cu at 2.42 Å. The shortest Cu–Cu distance is 3.91 Å.", "DFT ends in this structure both from the starting structure and from a learned potential's guess.", "Formation energy: −0.388 eV per atom, from fcc Cu (space group Fm-3m), ferromagnetic bcc Fe (space group Im-3m) and trigonal Se (space group P3_121).", "Magnetism: antiferromagnetic, with no net moment. Spins are opposed in all of the Fe1–Fe2 pairs at 2.81 Å. The spins form alternating (112) layers, 2.3 Å apart. The moments within atomic spheres, whose radii are about 0.4 of each atom's shortest bond and so grow with it, are Fe2 ±3.29, Fe1 ±3.21 μB.", "This is the lowest state found from 15 collinear starts (one more did not converge). On the structure relaxed from parallel spins, rougher runs with fewer k-points give the states these energies in meV per Fe, by the share of pairs that are opposed: all of Fe1–Fe2 at 2.71 Å, none of Fe2–Fe2 at 5.43 Å and half at 5.57 Å, −343; all of Fe1–Fe2 at 2.71 Å, none of Fe2–Fe2 at 5.43 Å and none at 5.57 Å, −340; this order (all of Fe1–Fe2 at 2.71 Å, none of Fe2–Fe2 at 5.43 Å and all at 5.57 Å), −337; parallel, 0. With each relaxed and with the full k-points, this state lies 370 meV per Fe below parallel spins. The order that is lowest in the list ends 30 meV per Fe above this one. The list leaves out further states, from −167 up. In the list, the state at 0 is a metal.", "Band gap (r²SCAN): 0.70 eV, indirect. The least direct gap is 0.82 eV. That is in the zone of the magnetic cell, which is twice as large as the crystal's primitive cell and folds its bands."]}, "run_times": {"this_calculation": ["The learned potential PET-OMat, first guess at the structure, which DFT may not use (16 atoms): 8 s on 4 vCPUs (Intel Xeon).", "ABINIT, r²SCAN single point, 20 runs: from 13 min (16 atoms, 64 k-points, light settings) to 7.9 h (32 atoms, 32 k-points, spin-polarised, light settings) on 16 vCPUs, summing to 55 h.", "The learned potential PET-OMat, finite-difference Hessian to precondition DFT's relaxation, 9 runs: from 8 s (16 atoms) to 14 s (32 atoms) on 4 vCPUs, summing to 1.7 min.", "ABINIT, r²SCAN relaxation, 8 runs: from 77 min (16 atoms, 36 k-points, spin-polarised, 7 steps) to 7.0 h (32 atoms, 3×3×3 k-mesh, spin-polarised, 6 steps) on 16 vCPUs, summing to 29 h.", "ABINIT, r²SCAN single point, unfinished (32 atoms, 32 k-points, spin-polarised, light settings): 8.0 h on 16 vCPUs (AMD EPYC).", "ABINIT, r²SCAN relaxation, unfinished (32 atoms, 24 k-points, spin-polarised): 8.0 h on 16 vCPUs (Intel Xeon).", "ABINIT, r²SCAN single point with band energies (16 atoms, 54 k-points, bands at 70 k-points, spin-polarised): 71 min on 16 vCPUs (AMD EPYC).", "Together these used 1610 vCPU-hours."]}}